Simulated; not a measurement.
{"material": "HfO2 with Sn on 6.25% of the cation sites, as a (111) film at +2% biaxial strain", "wanted": "its permittivity, stiffness and piezoelectric constants", "series": ["HfO2 with 2 X on cation sites, in a cell of 32 formula units, as a (111) film at +2% strain: the element X changes", "Fluorite oxides with 2 Sn on cation sites, in a cell of 32 formula units, as a (111) film at +2% strain: the host changes", "HfO2 with 2 Sn on cation sites, in a cell of 32 formula units, as a (111) film: the strain changes"], "method": "Plane-wave PAW DFT in our DFT code, at 0 K, in a neutral periodic cell of 32 formula units, Hf30Sn2O64, with a smooth cutoff centred at 570 eV (510 in HSE06). Structures were searched with the learned potential PET-MAD, and relaxed on the forces of r²SCAN+rVV10. The cations are in one fixed quasi-random arrangement. The search for the tetragonal phase leans against forms in which Hf and Zr lose their eighth bond, so such a form can lie lower. The film is a bulk cell with no surfaces, whose plane is held at this strain from the same composition's stress-free polar phase (positive is tensile). It can stretch and shear out of that plane. The other phases are clamped to that plane, each in the lowest of the orientations that fit it best. One that wasn't found may last in an orientation that fits less well. Values in r²SCAN, PBEsol and LDA are each relaxed again in that functional, on its own lattice. Gaps are between the last filled and the first empty level on four k-points that include Γ, after a search for lower electronic states, and HSE06's are on the r²SCAN+rVV10 structures. Optical permittivities and Born charges are by perturbation theory, on k-points that our DFT code refines. The ions' harmonic response, the stiffness and the Berry phases are by finite differences on the k-point (¼, ¼, ¼).", "definitions": "Permittivities are relative and at fixed strain, stiffnesses are at fixed field, and piezoelectric constants are the proper ones. All are those of one domain, with no part from moving walls, hopping defects or a change of phase. Axes 1, 2 and 3 are x, y and z, which lie along or near each cell's a, b and c. In the polar phase a is the long axis, and c points along the polarisation as counted from the fluorite structure. The tetragonal phase has a cell like the fluorite's, and its fourfold axis is that of its largest shift, which is usually a. d33f is along the normal of the film, with the plane across it clamped. A mean is a third of the trace. Stiffnesses are the slopes of the stress in the strained state, and C13 is that of σ3. The effective polar frequency is that at which one vibration with all the Born charges' strength would give the ions' part of the permittivity. The shifts are means along axis 3, for a field or a strain along it, and linearity is tested only there. Coordinations are Hoppe's effective ones.", "known_errors": ["Mean errors of r²SCAN+rVV10 against measurements at room temperature, with marks that were set beforehand: monoclinic and polar fluorites' static permittivity, 17% on 4 values (mark 25%); bulk yttria-stabilised zirconia's static permittivity, 21% on 4 values (mark 20%) and 44% on 1 change with doping, which misses; doped tetragonal and cubic films' static permittivity, 41% on 6 values (mark 25%), which misses; yttria-stabilised zirconia's optical permittivity, 9% on 1 value (mark 10%).", "For HfO2 and its alloys alone, the sizes were off by these amounts: static permittivity −31 to +145% (8 values).", "For ZrO2 and its alloys alone, the sizes were off by these amounts: static permittivity −11 to +27% (6 values); optical permittivity +9% (1 value).", "Laboratories differ by up to about half on these permittivities. Stiffnesses, piezoelectric constants, strained films and uncompensated vacancies weren't checked against measurements.", "Against denser k-meshes, in one or two doped cells, the semilocal permittivities, stiffnesses and e33 moved by 0.2% at most, and the shears' e by under 2%, but the one k-point splits tetragonal HfO2's two equal principal values by up to 6%.", "In 16 polar cells VASP, along our DFT code's patterns of shifts, differed on average by 2.9% in the ions' part of ε33, 3.7% in e33 and 0.6% in C33.", "In 3 doped hafnias, the standard deviation between two or three quasi-random arrangements was 0 to 2% in the monoclinic phase's mean static permittivity, 1 to 5% in the polar one's, 18 to 39% in the tetragonal one's and 7 to 43% in e33.", "In 5 doped zirconias, the standard deviation between two or three quasi-random arrangements was 0 to 1% in the monoclinic phase's mean static permittivity, 1 to 10% in the polar one's, 2 to 7% in the tetragonal one's and 3 to 32% in e33."], "doubts": ["Some of these results are doubtful; see the notes after them."], "phases": {"polar orthorhombic (Pca2₁)": {"mean_static_permittivity": {"r²SCAN+rVV10": 23.2, "r²SCAN": 24.2, "PBEsol": 24.7, "LDA": 23.2}, "static_permittivity_normal_to_the_film": {"r²SCAN+rVV10": 21.2, "r²SCAN": 22.2, "PBEsol": 22.6, "LDA": 21.3}, "static_permittivity_11_22_33": {"r²SCAN+rVV10": [19.1, 25.0, 25.3], "r²SCAN": [19.3, 26.5, 26.8], "PBEsol": [20.4, 27.2, 26.5], "LDA": [19.7, 25.5, 24.4]}, "mean_optical_permittivity": {"r²SCAN+rVV10": 4.7, "r²SCAN": 4.67, "PBEsol": 5.12, "LDA": 5.14}, "e33_C_per_m2": {"r²SCAN+rVV10": -1.96, "r²SCAN": -2.07, "PBEsol": -1.86, "LDA": -1.77}, "e31_C_per_m2": {"r²SCAN+rVV10": -3.41, "r²SCAN": -4.02, "PBEsol": -3.29, "LDA": -2.61}, "e32_C_per_m2": {"r²SCAN+rVV10": -2.01, "r²SCAN": -2.15, "PBEsol": -1.95, "LDA": -1.75}, "e15_C_per_m2": {"r²SCAN+rVV10": -0.56, "r²SCAN": -0.69, "PBEsol": -0.55, "LDA": -0.42}, "e24_C_per_m2": {"r²SCAN+rVV10": 0.49, "r²SCAN": 0.45, "PBEsol": 0.54, "LDA": 0.6}, "d33f_pm_per_V": {"r²SCAN+rVV10": -1.82, "r²SCAN": -2.45, "PBEsol": -1.62, "LDA": -0.94}, "C11_C22_C33_GPa": {"r²SCAN+rVV10": [256, 383, 377], "r²SCAN": [202, 374, 370], "PBEsol": [251, 365, 361], "LDA": [317, 390, 383]}, "C23_C13_C12_GPa": {"r²SCAN+rVV10": [108, 51, 87], "r²SCAN": [104, 31, 67], "PBEsol": [106, 57, 88], "LDA": [119, 83, 117]}, "C44_C55_C66_GPa": {"r²SCAN+rVV10": [91, 67, 118], "r²SCAN": [90, 54, 110], "PBEsol": [84, 62, 111], "LDA": [90, 75, 123]}, "gap_eV": {"r²SCAN+rVV10": 4.47, "r²SCAN": 4.54, "PBEsol": 3.75, "LDA": 3.75, "HSE06": 5.58}, "lattice_constants_A": {"r²SCAN+rVV10": [5.296, 5.053, 5.076], "r²SCAN": [5.32, 5.064, 5.091], "PBEsol": [5.293, 5.054, 5.075], "LDA": [5.239, 5.015, 5.03]}, "what_explains_them_in_r²SCAN+rVV10": {"angles_deg": [91.5, 91.3, 91.2], "volume_per_cation_site_A3": 33.92, "density_g_per_cm3": 10.12, "by_element": {"Sn": {"coordination": 6.1, "bond_A": 2.098, "bader_charge_e": 2.58, "mean_born_charge_e": 4.48, "shift_against_O_pm_per_MV_per_cm": 0.98, "shift_against_O_pm_per_percent_of_strain": -2.13}, "Hf": {"coordination": 6.6, "bond_A": 2.138, "bader_charge_e": 2.74, "mean_born_charge_e": 5.19, "shift_against_O_pm_per_MV_per_cm": 0.85, "shift_against_O_pm_per_percent_of_strain": -1.25}, "O": {"coordination": 3.3, "bond_A": 2.136, "bader_charge_e": -1.36, "mean_born_charge_e": -2.57}}, "mean_stress_in_the_plane_GPa": 6.2, "anions'_mean_polar_shift_A": 0.251, "effective_polar_frequency_per_cm": 286, "ions'_part_of_the_permittivity_33": {"linear": 20.7, "between fields of ±1 MV/cm": 20.7}, "with_the_ions_clamped": {"e33_C_per_m2": 0.58, "C33_GPa": 438}, "ions'_part_of_e33_C_per_m2": {"linear": -2.54, "between strains of ±0.5%": -2.54}}}, "tetragonal (P4₂/nmc)": {"orientation": "It has its fourfold axis at about 55° to the film's normal.", "mean_static_permittivity": {"r²SCAN+rVV10": 60.3, "r²SCAN": 44.9, "PBEsol": 40.6, "LDA": 49.1}, "static_permittivity_normal_to_the_film": {"r²SCAN+rVV10": 27.8, "r²SCAN": 28.6, "PBEsol": 27.1, "LDA": 26.5}, "static_permittivity's_principal_values": {"r²SCAN+rVV10": [17.2, 33.5, 130.1], "r²SCAN": [17.3, 35.3, 82.1], "PBEsol": [18.3, 33.5, 70.1], "LDA": [17.9, 33.6, 95.9]}, "mean_optical_permittivity": {"r²SCAN+rVV10": 4.68, "r²SCAN": 4.65, "PBEsol": 5.08, "LDA": 5.11}, "gap_eV": {"r²SCAN+rVV10": 4.86, "r²SCAN": 4.9, "PBEsol": 4.16, "LDA": 4.15, "HSE06": 5.99}, "lattice_constants_A": {"r²SCAN+rVV10": [5.214, 5.082, 5.079], "r²SCAN": [5.235, 5.096, 5.089], "PBEsol": [5.203, 5.09, 5.076], "LDA": [5.151, 5.044, 5.038]}, "share_of_Hf_and_Zr_with_eight_bonds_of_those_that_vacancies_allow": {"r²SCAN+rVV10": 0.53, "r²SCAN": 0.4, "PBEsol": 0.4, "LDA": 0.53}, "what_explains_them_in_r²SCAN+rVV10": {"angles_deg": [91.2, 92.2, 91.8], "volume_per_cation_site_A3": 33.59, "density_g_per_cm3": 10.221, "by_element": {"Sn": {"coordination": 5.8, "bond_A": 2.057, "bader_charge_e": 2.6, "mean_born_charge_e": 4.34, "shift_against_O_pm_per_MV_per_cm": -1.46}, "Hf": {"coordination": 6.4, "bond_A": 2.125, "bader_charge_e": 2.74, "mean_born_charge_e": 5.2, "shift_against_O_pm_per_MV_per_cm": 4.71}, "O": {"coordination": 3.2, "bond_A": 2.123, "bader_charge_e": -1.36, "mean_born_charge_e": -2.57}}, "mean_stress_in_the_plane_GPa": 1.3, "anions'_mean_tetragonal_shift_along_a_b_c_A": [0.31, 0.0, 0.03], "effective_polar_frequency_per_cm": 165, "ions'_part_of_the_permittivity_33": {"linear": 92.1, "between fields of ±1 MV/cm": 97.0}}}, "monoclinic (P2₁/c)": {"orientation": "It has its long axis (when stress-free) at about 55° to the film's normal, its twofold axis at about 55° to the film's normal and the normal within its obtuse angle.", "mean_static_permittivity": {"r²SCAN+rVV10": 18.1, "r²SCAN": 18.5, "PBEsol": 19.1, "LDA": 18.3}, "static_permittivity_normal_to_the_film": {"r²SCAN+rVV10": 18.9, "r²SCAN": 19.3, "PBEsol": 19.8, "LDA": 18.9}, "static_permittivity's_principal_values": {"r²SCAN+rVV10": [15.4, 19.1, 20.0], "r²SCAN": [15.3, 19.6, 20.5], "PBEsol": [15.9, 20.2, 21.1], "LDA": [15.4, 19.3, 20.1]}, "mean_optical_permittivity": {"r²SCAN+rVV10": 4.71, "r²SCAN": 4.68, "PBEsol": 5.11, "LDA": 5.14}, "gap_eV": {"r²SCAN+rVV10": 4.54, "r²SCAN": 4.52, "PBEsol": 3.83, "LDA": 3.89, "HSE06": 5.63}, "lattice_constants_A": {"r²SCAN+rVV10": [5.1, 5.294, 4.935], "r²SCAN": [5.124, 5.304, 4.95], "PBEsol": [5.101, 5.298, 4.932], "LDA": [5.049, 5.259, 4.889]}, "what_explains_them_in_r²SCAN+rVV10": {"angles_deg": [90.3, 95.3, 90.7], "volume_per_cation_site_A3": 33.17, "density_g_per_cm3": 10.35, "by_element": {"Sn": {"coordination": 6.6, "bond_A": 2.113, "bader_charge_e": 2.61, "mean_born_charge_e": 4.55, "shift_against_O_pm_per_MV_per_cm": 0.46}, "Hf": {"coordination": 6.7, "bond_A": 2.124, "bader_charge_e": 2.72, "mean_born_charge_e": 5.15, "shift_against_O_pm_per_MV_per_cm": 0.52}, "O": {"coordination": 3.4, "bond_A": 2.121, "bader_charge_e": -1.36, "mean_born_charge_e": -2.56}}, "mean_stress_in_the_plane_GPa": -2.5, "effective_polar_frequency_per_cm": 340, "ions'_part_of_the_permittivity_33": {"linear": 14.3, "between fields of ±1 MV/cm": 14.3}}}}, "changes": {"from": "HfO2 with Sn on 6.25% of the cation sites, as a (111) film at 0% biaxial strain", "the polar phase's static permittivity normal to the film": {"r²SCAN+rVV10": 0.6, "r²SCAN": 0.9, "PBEsol": 0.7, "LDA": 0.5, "methods_agree_on_the_sign": "yes"}, "the polar phase's e33, in C/m²": {"r²SCAN+rVV10": -0.33, "r²SCAN": -0.42, "PBEsol": -0.3, "LDA": -0.15, "methods_agree_on_the_sign": "yes"}, "the polar phase's d33 with its plane clamped, in pm/V": {"r²SCAN+rVV10": 0.22, "r²SCAN": 0.05, "PBEsol": 0.38, "LDA": 0.64, "methods_agree_on_the_sign": "too close to tell"}, "the tetragonal phase's static permittivity normal to the film, with its fourfold axis at about 55° to the film's normal": {"r²SCAN+rVV10": -32.4, "r²SCAN": -21.2, "PBEsol": -46.8, "LDA": -38.5, "methods_agree_on_the_sign": "yes", "note": "In at least one method the other case's tetragonal cell is far from its pure phase."}}, "r²SCAN+rVV10_structure_of_the_polar_phase": {"cell_A": [[10.589, -0.128, -0.142], [-0.09, 10.104, -0.142], [-0.09, -0.128, 10.151]], "fractional_positions": {"Sn": "0.9760 0.9948 0.9938; 0.7740 0.4996 0.7415", "Hf": "0.9833 0.9897 0.5008; 0.0159 0.7603 0.7497; 0.0179 0.7587 0.2476; 0.9818 0.4891 0.0009; 0.9877 0.4914 0.4970; 0.0162 0.2586 0.7459; 0.0149 0.2556 0.2485; 0.7635 0.9941 0.7492; 0.7675 0.9942 0.2499; 0.7345 0.7548 0.0005; 0.7337 0.7602 0.4988; 0.7683 0.4934 0.2526; 0.7304 0.2605 0.0002; 0.7352 0.2584 0.5018; 0.4850 0.9887 0.0015; 0.4838 0.9906 0.5012; 0.5137 0.7551 0.7481; 0.5163 0.7561 0.2486; 0.4815 0.4882 0.0027; 0.4835 0.4910 0.5021; 0.5130 0.2570 0.7502; 0.5165 0.2578 0.2513; 0.2671 0.9939 0.7536; 0.2681 0.9931 0.2515; 0.2353 0.7570 0.0035; 0.2344 0.7589 0.5022; 0.2653 0.4950 0.7518; 0.2662 0.4920 0.2515; 0.2339 0.2549 0.0008; 0.2357 0.2570 0.5007", "O": "0.8603 0.8600 0.8739; 0.8849 0.8575 0.6251; 0.8622 0.8575 0.3733; 0.8905 0.8607 0.1239; 0.9334 0.5959 0.8248; 0.8198 0.5939 0.5662; 0.9360 0.5922 0.3231; 0.8184 0.5930 0.0760; 0.8544 0.3633 0.8729; 0.8886 0.3608 0.6236; 0.8639 0.3564 0.3742; 0.8855 0.3566 0.1244; 0.9311 0.0966 0.8210; 0.8181 0.0930 0.5734; 0.9341 0.0922 0.3256; 0.8166 0.0937 0.0728; 0.6116 0.8890 0.8754; 0.6339 0.8952 0.6242; 0.6134 0.8936 0.3756; 0.6386 0.8909 0.1250; 0.6817 0.6550 0.8210; 0.5699 0.6596 0.5723; 0.6827 0.6583 0.3213; 0.5689 0.6573 0.0724; 0.6018 0.3826 0.8854; 0.6385 0.3952 0.6339; 0.6144 0.3927 0.3818; 0.6352 0.3940 0.1305; 0.6797 0.1557 0.8228; 0.5695 0.1612 0.5722; 0.6836 0.1588 0.3230; 0.5694 0.1565 0.0768; 0.3604 0.8575 0.8764; 0.3856 0.8589 0.6272; 0.3626 0.8576 0.3764; 0.3903 0.8580 0.1266; 0.4321 0.5929 0.8268; 0.3197 0.5944 0.5756; 0.4341 0.5918 0.3255; 0.3172 0.5917 0.0766; 0.3555 0.3591 0.8759; 0.3868 0.3594 0.6269; 0.3628 0.3579 0.3764; 0.3855 0.3555 0.1270; 0.4325 0.0933 0.8279; 0.3194 0.0933 0.5760; 0.4346 0.0937 0.3269; 0.3183 0.0905 0.0734; 0.1106 0.8956 0.8832; 0.1350 0.8945 0.6294; 0.1134 0.8927 0.3801; 0.1439 0.8840 0.1331; 0.1808 0.6608 0.8222; 0.0698 0.6594 0.5742; 0.1827 0.6565 0.3250; 0.0691 0.6553 0.0728; 0.1090 0.3931 0.8755; 0.1374 0.3939 0.6241; 0.1146 0.3919 0.3749; 0.1351 0.3892 0.1250; 0.1808 0.1587 0.8208; 0.0693 0.1592 0.5711; 0.1827 0.1578 0.3221; 0.0691 0.1533 0.0731"}}, "notes_on_the_results": {"doubts": ["In every method the tetragonal cell has distorted with the cell's own period, and only 40 to 53% of the Hf and Zr that could have eight bonds keep them. That can halve its permittivity."]}, "run_times": ["one phase's search with PET-MAD, and its r²SCAN+rVV10 relaxations in our DFT code, 3 runs (96 atoms): 221 to 1,006 s each on 4 vCPUs (AMD EPYC).", "one phase's search with PET-MAD, and its r²SCAN+rVV10 relaxations in our DFT code, 3 runs (96 atoms): 183 to 696 s each on 8 vCPUs (AMD EPYC).", "one phase's r²SCAN+rVV10 relaxations in our DFT code as a clamped film, with starts and steps from PET-MAD, 3 runs (96 atoms): 177 to 926 s each on 8 vCPUs (AMD EPYC, Intel Xeon).", "r²SCAN+rVV10 relaxations and responses to fields and strains, for 3 phases, in our DFT code (96 atoms): 5,494 s on 16 vCPUs (AMD EPYC).", "the phases relaxed again in r²SCAN, in our DFT code, with steps from PET-MAD (96 atoms): 1,008 s on 8 vCPUs (Intel Xeon).", "r²SCAN relaxations and responses to fields and strains, for 3 phases, in our DFT code (96 atoms): 1,971 s on 16 vCPUs (AMD EPYC).", "the phases relaxed again in PBEsol, in our DFT code, with steps from PET-MAD (96 atoms): 355 s on 8 vCPUs (Intel Xeon).", "PBEsol relaxations and responses to fields and strains, for 3 phases, in our DFT code (96 atoms): 1,657 s on 16 vCPUs (AMD EPYC).", "the phases relaxed again in LDA, in our DFT code, with steps from PET-MAD (96 atoms): 522 s on 8 vCPUs (Intel Xeon).", "LDA relaxations and responses to fields and strains, for 3 phases, in our DFT code (96 atoms): 1,506 s on 16 vCPUs (AMD EPYC).", "HSE06 single points in our DFT code, with a search for lower electronic states (96 atoms): 29 s on one H100."]}